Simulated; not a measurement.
{"formula": "MgZnO2", "space_group": "R-3m", "property": "point defect", "of": {"defect": "O vacancy"}, "method": {"name": "HSE06 supercell at one k-point, with the atoms held where r²SCAN left them after a search in PBEsol, and corrected for its size", "program": "VASP 6.6.1, with our DFT code for the band gap and the permittivities, and pydefect 0.10.1 for the correction", "known_error": "Seven anion vacancies' levels were 0.5 eV from measured ones on average."}, "notes": ["Charges from +2 to 0 were calculated, in a supercell of 80 atoms whose images lie 9.9 Å apart. There, at one mean-value k-point, away from Γ, VASP relaxed six defect structures with PBEsol, and then, with r²SCAN, the best at each charge that the defect held. A relaxation stops, often at its first step in the second functional, once it is predicted to gain under 4 meV more in the first or 8 meV in the second, and that gain is counted. One that runs out of steps may have up to 50 meV left. The size correction (after Kumagai and Oba) uses a static permittivity of 14.0 to 16.5 by axis.", "The remaining notes are on the crystal's structure and ground state.", "The gap in r²SCAN is typically 20 to 30% too narrow, by our tests."], "caution": "Some of these results are doubtful; see the notes after them.", "values": {"host_band_gap_eV": 4.47, "stable_charges": [2, 1, 0], "further_charges_may_be_stable": true, "transition_levels": [{"charges": "+2/+1", "above_valence_band_eV": 2.59, "below_conduction_band_eV": 1.88}, {"charges": "+1/0", "above_valence_band_eV": 2.84, "below_conduction_band_eV": 1.63}]}, "structure": {"cell": {"a": 3.001, "c": 14.626}, "sites": [["Mg", "3a", 0, 0, 0], ["Zn", "3b", 0, 0, 0.5], ["O", "6c", 0, 0, 0.2523]], "relaxed_in": "r²SCAN", "starting_structure": "a calculated one from the Alexandria database"}, "ground_state": {"method": "r²SCAN", "program": "our DFT code", "energy_above_hull_meV_per_atom": 50, "magnetic_order": "none"}, "notes_on_the_results": {"notes": ["VASP then ran HSE06 on three of the defect's structures and on the perfect cell, with the atoms held. Those are the states that were stable in r²SCAN or might become so, and the hybrid hasn't tested any other charge. The valence-band top is the perfect cell's highest level, moved by r²SCAN's step from its k-point to the true top, and the gap of 4.5 eV is HSE06's by our DFT code.", "As the Fermi level rises through the gap, the defect's charge goes from +2 to +1, then 0. (+2/+1) lies 2.59 eV above the valence-band top and 1.88 eV below the conduction-band bottom. (+1/0) lies 2.84 eV above the valence-band top and 1.63 eV below the conduction-band bottom. No negative state was found to be stable in the gap.", "Counting from the valence-band top, the study from r²SCAN's energies, in the same gap, has (+2/+1) at 2.68 eV; (+1/0) at 2.91 eV.", "At a charge of +2, its 3 nearest Mg (at first 2.10 Å away) move about 0.15 Å outwards, and its 3 nearest Zn (at first 2.14 Å away) move about 0.15 Å outwards. At a charge of +1, with one unpaired electron, its 3 nearest Mg (at first 2.10 Å away) move about 0.1 Å outwards, and its 3 nearest Zn (at first 2.14 Å away) move about 0.05 Å outwards. At a charge of 0, its 3 nearest Mg (at first 2.10 Å away) move about 0.1 Å outwards, and its 3 nearest Zn (at first 2.14 Å away) move about 0.2 Å inwards.", "No run was made at a negative charge, since the search stops where PBEsol shows no level of the defect's own for more electrons, so such a state isn't ruled out.", "HSE06 often makes so wide a gap too narrow, by a few tenths of an eV or, in the widest, by over 2 eV, so levels may lie further from one edge or both than is given, and one just inside the true gap may be missed."]}, "run_times": {"this_property": ["Our DFT code, r²SCAN single point (4 atoms, 256 k-points): 5 s on 4 vCPUs (AMD EPYC).", "Our DFT code, HSE06 single point with band energies (4 atoms, 196 k-points, bands at 2 k-points): 9 s on 16 vCPUs (AMD EPYC).", "Our DFT code, r²SCAN single point with band energies (4 atoms, 500 k-points, bands at 4 k-points): 3 s on 4 vCPUs (AMD EPYC).", "Our DFT code, r²SCAN DFPT Γ-point phonons, permittivity and Born charges with their ground state (4 atoms, 256 k-points, further k-points of its own for the field's response): 10 s on 4 vCPUs (AMD EPYC).", "pydefect, finite-size charge corrections, 8 runs: 2 to 3 s each on 4 vCPUs, summing to 22 s.", "Its runs, timed or not, include those on the perfect crystal, and the semilocal search for the defect's structures."]}}